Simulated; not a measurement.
{"series": "Substitutional W at the 90° Shockley partial (single period) in diamond-cubic elements", "what_changes": "the host", "about": "These values are gathered from the members' own records, and the series may have further members that aren't given here. A pair of members is compared in the methods that have both. The methods disagree on it if two put it in opposite orders, each by more than any stated margin, and it's otherwise too close to tell if one is within that margin. Signs are counted likewise. A percentage is null where the mean size is within the margin. Agreement between methods doesn't show that they're right.", "quantities": [{"quantity": "the binding energy at the best place found, with the Fermi level at mid-gap unless a note says otherwise, in eV (positive for attraction)", "methods_and_checks": ["Plane-wave PAW DFT, on periodic arrays of dislocations 1 to 4 nm apart. r²SCAN relaxed the structures, and the other methods are single points. This kind of calculation missed its small check against measurements. In Si, r²SCAN binds neutral O 44% and neutral B 90% more strongly than measured, and neutral Au 53% more weakly, though measurements average over sites. A weaker check of sites, mostly against images of nitride alloys, passed with 9 of 10: in eight cases in GaN, AlN and diamond (four from one experiment) r²SCAN puts the solute on the observed side of the core, as its size alone would, and in GaN it picks the dislocation that gathers more Al, but not the one that gathers more Mg. Binding energies in other hosts, and the charge levels, are unchecked."], "members": [{"member": "Si", "note": "Its record lists doubts.", "r²SCAN": 1.22, "HSE06": 1.22, "dielectric-dependent r²SCAN hybrid": 1.14}, {"member": "Ge", "note": "Its charge is −1 at the core and 0 in the perfect crystal. Its record lists doubts.", "r²SCAN": 1.21, "HSE06": 1.29, "dielectric-dependent r²SCAN hybrid": 1.18}], "agreement": {"margin": 0.03, "all methods": {"on_each_member's_sign": {"agree": 2, "disagree": 0}, "on_each_pair's_order": {"agree": 0, "disagree": 0, "too_close_to_tell": 1}}, "HSE06 against r²SCAN": {"on_each_member's_sign": {"agree": 2, "disagree": 0}, "on_each_pair's_order": {"agree": 0, "disagree": 0, "too_close_to_tell": 1}, "mean_difference": 0.04, "mean_absolute_difference_as_percent_of_the_mean_size": 3.3, "mean_absolute_difference_in_changes_between_members_as_percent_of_their_mean_size": null}, "dielectric-dependent r²SCAN hybrid against r²SCAN": {"on_each_member's_sign": {"agree": 2, "disagree": 0}, "on_each_pair's_order": {"agree": 0, "disagree": 0, "too_close_to_tell": 1}, "mean_difference": -0.055, "mean_absolute_difference_as_percent_of_the_mean_size": 4.5, "mean_absolute_difference_in_changes_between_members_as_percent_of_their_mean_size": null}}}]}